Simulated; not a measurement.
{"step": "SiCl2CH3* → CH3* + SiCl2*", "face": "Ir(111)", "about": "Part of a network of reactions for the thermal atomic layer deposition of Ir on itself. The slab was cut from the crystal at rev-vdW-DF2's lattice (a = 3.859 Å), and is 11.1 Å thick, with its lowest 67% of atoms held. In rev-vdW-DF2's tests of this slab with Cl, CO and an adatom, a finer k-mesh than the energies' moved an energy of adsorption by up to 0.02 eV (1.0%), a wider cell (where the site was the same) by 0.05 eV (2.3%), and more held layers by 0.06 eV (2.9%), where the percentages are of those energies' mean size.", "method": "Plane-wave PAW DFT in our DFT code. rev-vdW-DF2 made the structures and vibrations, from starts that learned potentials proposed, and r²SCAN+rVV10, optB88-vdW and RPBE are single points on those structures. optB88-vdW is close kin to rev-vdW-DF2, so their agreement shows little, and RPBE has no dispersion, so it binds large fragments too weakly. A star marks what is adsorbed. Each fragment is alone in its cell on a clean face, where a film that grows is crowded and rough. Energies are electronic, with no zero-point energy unless they say so. The slab is Ir96, with its lowest 64 atoms held, in a cell of 1.03 nm² by 30 Å, with a dipole correction. Its k-mesh is 2×2 shifted for structures and 3×3 shifted for energies, which are extrapolated from a Gaussian smearing of 0.2 eV. Each energy had a search for lower electronic states. rev-vdW-DF2's also tested for a magnet, and the other methods have spin only where it found one. Wavenumbers are with the slab held still, so by the reduced mass the stretch of a bond to one of its atoms is too low, by up to about half where that atom is much the lighter. Reactants and products are each at their lowest found, and apart, from runs that aren't among those timed here. Atoms count as bonded within 1.22 times the sum of their covalent radii plus 0.1 Å, and hollows of different stacking aren't told apart.", "search": "The learned potential PET-MAD began 18 scans and 40 guesses with the bonds half made, and refined the lowest, which it also tried at 24 other places. Another learned potential climbed from 32 copies of the lowest tops. DFT tried 1 of the lowest paths, and a lower one may exist. Moves between sites and conformers are taken to be faster than the step. One calculator jumped between all these structures, which is the likely cause of any warning on its trajectory's energy.", "known_errors": ["Against 15 barriers of small molecules on Ru, Rh, Ir and NiAl, derived from measurements (three are those of functionals that match molecular beams, one of them RPBE), the mean absolute error was 0.41 eV (46% of the mean size) in rev-vdW-DF2, 0.50 (55%) in r²SCAN+rVV10, 0.35 (39%) in optB88-vdW and 0.16 (18%) in RPBE. On average rev-vdW-DF2 put the 7 from the gas 0.56 eV (77%) too low, the 5 splittings on the surface 0.29 eV (31%) too low and the 3 recombinations 0.28 eV (22%) too high. In rev-vdW-DF2, 29 differences between them of over 0.2 eV (0.87 on average) were 58% off, and 86% had the right sign. So rev-vdW-DF2 missed our pass mark (0.2 eV and 25%, with differences under 50% off and 85% right in sign). RPBE met it. Trends between faces are barely tested. No measured case had a halogen, a precursor or a large ligand, or was on Mo or a silicide.", "A random 162 steps were searched again on PET-MAD alone, about three times as hard and from another seed. In rev-vdW-DF2 its top was over 0.1 eV lower (about 14% of a typical barrier) in 24, and that much higher in 11. Only 10 of the lower ones were converged saddles that lead to the products, and those were at most 0.5 eV lower.", "As a test of the program alone, VASP made r²SCAN+rVV10 single points on the same structures for 1099 steps of smaller fragments without spin. Its barriers differed from our DFT code's by a mean 0.004 eV (0.6% of their mean size), and by at most 0.03."], "outcome": "The top is a saddle that was converged on DFT's forces, with a negative curvature along its mode. DFT relaxations from its two sides gave the structures before and after it. Those could stop at 0.05 eV/Å, so either may be a shelf and no true minimum.", "top_above_the_reactants_eV": {"rev-vdW-DF2": 0.62, "r²SCAN+rVV10": 0.56, "optB88-vdW": 0.74, "RPBE": 0.78, "range": "0.22 eV, 33% of their mean size (0.18 eV without RPBE)"}, "reaction_energy_eV": {"rev-vdW-DF2": -0.18, "r²SCAN+rVV10": -0.23, "optB88-vdW": -0.1, "RPBE": -0.1, "range": "0.13 eV, 85% of their mean size (0.13 eV without RPBE)", "signs": "agree"}, "rates": {"about": "By transition-state theory, at kT/h over the highest in free energy of the top and the two sides, with no tunnelling, diffusion or count of equivalent paths. Where two fragments meet, a constant is per site, and is to be multiplied by both coverages. The adsorbate's atoms vibrate harmonically on a rigid slab, with imaginary modes and those under 50 cm⁻¹ raised to that, which understates the entropy of what is loosely bound.", "°C": [200, 300, 400], "forward": {"rev-vdW-DF2_zero_point_change_to_the_top_eV": -0.03, "rev-vdW-DF2_prefactor_over_the_top_at_300_°C_per_s": "1.1e+12", "log10_rate_constant_per_s": {"rev-vdW-DF2": [5.8, 6.9, 7.7], "r²SCAN+rVV10": [6.4, 7.4, 8.1], "optB88-vdW": [4.5, 5.8, 6.8], "RPBE": [4.1, 5.5, 6.5], "range": [2.3, 1.9, 1.6], "range_without_RPBE": [1.9, 1.6, 1.3]}}, "backward": {"rev-vdW-DF2_zero_point_change_to_the_top_eV": -0.01, "rev-vdW-DF2_prefactor_over_the_top_at_300_°C_per_s": "3.9e+11", "log10_rate_constant_per_s": {"rev-vdW-DF2": [3.2, 4.7, 5.7], "r²SCAN+rVV10": [3.3, 4.7, 5.7], "optB88-vdW": [2.8, 4.3, 5.4], "RPBE": [2.3, 3.9, 5.1], "range": [1.0, 0.8, 0.6], "range_without_RPBE": [0.5, 0.4, 0.3]}}}, "in_rev-vdW-DF2": {"apart": {"SiCl2CH3*": "Si to 1 Ir; Cl to 1 Ir", "CH3*": "C to 1 Ir", "SiCl2*": "Cl to 1 Ir; Si to 3 Ir"}, "along_the_path": {"before": {"eV_against_the_top_on_the_structures_mesh": -0.62, "parting_C1–Si5_Å": 1.87, "bonded": "Si to 1 Ir; Cl to 1 Ir"}, "top": {"eV_against_the_top_on_the_structures_mesh": 0.0, "parting_C1–Si5_Å": 2.08, "bonded": "C to 1 Ir; Si to 3 Ir; Cl to 1 Ir"}, "after": {"eV_against_the_top_on_the_structures_mesh": -0.48, "parting_C1–Si5_Å": 2.97, "bonded": "C to 2 Ir; H to 1 Ir; Si to 3 Ir; Cl to 1 Ir"}}, "at_the_top": {"bonds_to_the_slab_Å": {"C1–Ir(s)": [2.36], "Si5–Ir(s)": [2.31, 2.43, 2.96], "Cl7–Ir(s)": [2.55]}, "own_bonds_Å": {"C1–H2": 1.1, "C1–H3": 1.1, "C1–H4": 1.09, "C1–Si5": 2.08, "Si5–Cl6": 2.08, "Si5–Cl7": 2.19}, "bader_charge_e": 0.51, "bader_charges_e": {"C1": -0.56, "H2": 0.09, "H3": 0.07, "H4": 0.06, "Si5": 2.18, "Cl6": -0.72, "Cl7": -0.6}, "work_function_eV": {"clean": 5.75, "with_it": 5.3}, "d_band_centre_of_the_bonded_atoms_when_clean_eV": -2.13, "largest_move_of_a_slab_atom_Å": 0.2, "wavenumbers_cm-1": "106i 53 87 103 145 168 190 202 245 311 378 386 514 630 764 1185 1348 1370 2881 2935 3063", "structure_Å": "C1 0.00 0.00 2.50; H2 -1.03 0.25 2.19; H3 0.17 0.71 3.33; H4 0.04 -1.04 2.86; Si5 1.98 0.40 1.99; Cl6 2.78 -0.56 3.65; Cl7 1.99 2.51 2.59; Ir(s) 0.37 0.19 0.18; Ir(s) 3.21 0.19 0.06; Ir(s) 1.79 2.63 0.05"}}, "run_times": ["a search for a fragment's poses with the learned potential PET-MAD (103 atoms): 846 s on 16 vCPUs (Intel Xeon).", "a search for a step's saddles with the learned potential PET-MAD (103 atoms): 835 s on 16 vCPUs (AMD EPYC).", "rev-vdW-DF2 search for a saddle and its ends in our DFT code, with the learned potential PET-MAD choosing the steps (103 atoms): 878 s on 16 vCPUs (Intel Xeon).", "rev-vdW-DF2 relaxation of a slab in our DFT code (96 atoms): 58 s on 16 vCPUs (AMD EPYC).", "rev-vdW-DF2 single point on a slab in our DFT code, with a search for lower electronic states, 3 runs (96 to 103 atoms): 37 to 1,107 s each on 16 vCPUs (AMD EPYC, Intel Xeon).", "r²SCAN+rVV10 single point on a slab in our DFT code, with a search for lower electronic states, 2 runs (96 to 103 atoms): 276 to 956 s each on 16 vCPUs (AMD EPYC, Intel Xeon).", "optB88-vdW single point on a slab in our DFT code, with a search for lower electronic states, 2 runs (96 to 103 atoms): 70 to 89 s each on 16 vCPUs (AMD EPYC).", "RPBE single point on a slab in our DFT code, with a search for lower electronic states, 2 runs (96 to 103 atoms): 52 to 88 s each on 16 vCPUs (AMD EPYC, Intel Xeon).", "searches for saddles and their ends with a learned potential, and not DFT (103 atoms): 24 s on one shared H100.", "rev-vdW-DF2 force constants of an adsorbate by finite differences in our DFT code, 2 runs (103 atoms): 675 to 1,841 s each on 16 vCPUs (AMD EPYC, Intel Xeon)."]}